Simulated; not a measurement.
{"formula": "KMo3O9", "space_group": "C2/m", "property": "relaxed structure and ground state", "method": {"name": "revPBE+D3", "program": "dft", "in_general": "The crystal is relaxed with density functional theory in a plane-wave PAW code, using revPBE+D3, with spin. That is revPBE, a GGA functional, with the D3(BJ) correction for dispersion forces. DFT starts from a learned potential's guess (PET-MAD or PET-OMat) where that lies near the starting structure, and from the starting structure too where the guess goes far. A few collinear magnetic orders are tried wherever a moment survives, and the relaxation keeps the starting symmetry unless such an order lowers it. All this is at 0 K, for perfectly ordered crystals, without zero-point energy, spin–orbit coupling or a Hubbard U."}, "structure": {"cell": {"a": 14.752, "b": 7.679, "c": 6.423, "beta": 92.92}, "sites": [["K", "4i", 0.1878, 0, 0.8332], ["Mo", "4i", 0.376, 0, 0.3616], ["Mo", "8j", 0.0603, 0.2405, 0.2667], ["O", "4g", 0, 0.2412, 0], ["O", "4i", 0.0383, 0, 0.2962], ["O", "4i", 0.275, 0, 0.4814], ["O", "4i", 0.348, 0, 0.1001], ["O", "4i", 0.4604, 0, 0.6961], ["O", "8j", 0.0835, 0.2624, 0.5872], ["O", "8j", 0.1697, 0.2362, 0.1992]], "relaxed_in": "revPBE+D3", "starting_structure": "a measured one from the Crystallography Open Database", "before_relaxation": {"space_group": "C2/m", "cell": {"a": 14.299, "b": 7.737, "c": 6.394, "beta": 92.62}, "sites": [["K", "4i", 0.183, 0, 0.8351], ["Mo", "4i", 0.377, 0, 0.3594], ["Mo", "8j", 0.0601, 0.2396, 0.269], ["O", "4g", 0, 0.2415, 0], ["O", "4i", 0.0401, 0, 0.2951], ["O", "4i", 0.2739, 0, 0.4824], ["O", "4i", 0.3473, 0, 0.0967], ["O", "4i", 0.4615, 0, 0.6897], ["O", "8j", 0.0835, 0.2622, 0.5911], ["O", "8j", 0.1726, 0.2412, 0.2037]]}}, "values": {"volume_Å3_per_atom": 13.97, "density_g_per_cm3": 4.3, "formation_energy_eV_per_atom": -1.883, "band_gap_eV": 0.66, "least_direct_gap_eV": 0.69, "magnetic_order": "none"}, "measured": ["Measured at an unlisted temperature: a = 14.299 Å, b = 7.737 Å, c = 6.394 Å and β = 92.62° (Zeitschrift für Naturforschung B 32, 365, 1977; COD 7221173). The relaxed volume is 2.8% larger. In the measured cell, the relaxed fractional coordinates put every atom within 0.07 Å of its measured place."], "notes_on_the_results": {"notes": ["Relaxed KMo₃O₉: space group C2/m, 26 atoms in the primitive cell, 13.97 Å³ per atom, 4.30 g/cm³", "Neighbours: K has 9 O (8 at 2.66 to 2.99 and 1 at 3.39 Å) [2 more O at 3.54 Å]. Mo1 has 6 O (2 at 1.71, 2 at 1.94 and 2 at 2.43 to 2.46 Å, the nearest two 106° apart) [MoO₆ octahedron, uneven bonds, angles 71 to 106°]. Mo2 has 6 O (5 at 1.69 to 2.08 and 1 at 2.37 Å) [MoO₆ octahedron, uneven bonds, angles 73 to 102°]. O1 has 2 Mo at 1.89 Å (180° apart). O2 has 2 Mo at 1.89 Å (156° apart) and 1 K at 3.39 Å. O3 and O4 have 1 Mo at 1.71 Å and 1 K at 2.66 to 2.85 Å. O5 has 4 Mo (2 at 2.03, 1 at 2.43 and 1 at 2.46 Å, the nearest two 157° apart). O6 has 3 Mo (1 at 1.94, 1 at 2.08 and 1 at 2.37 Å, the nearest two 106° apart) and 1 K at 2.95 Å. O7 has 1 Mo at 1.69 Å and 2 K at 2.93 and 2.99 Å. The shortest Mo–Mo distance is 3.21 Å and K–Mo 3.90 Å.", "Formation energy: −1.883 eV per atom, from bcc K (space group Im-3m), bcc Mo (space group Im-3m) and O₂ molecules.", "Magnetism: no moments. No lower state came from starting with parallel or opposed spins.", "Band gap (revPBE+D3): 0.66 eV, indirect, from the zone-boundary point k = (0.5, 0.5, 0) to a point near k = (0.25, 0.5, −0.3). The least direct gap is 0.69 eV, at the zone-boundary point k = (0.5, 0.5, 0). Here k is in the reciprocal axes of the conventional cell."]}, "run_times": {"this_calculation": ["The learned potential PET-MAD, first guess at the structure, which DFT may not use (26 atoms): 11 s on 4 vCPUs (Intel Xeon).", "revPBE+D3 single point, 3 runs (26 atoms): from 9 s (18 k-points, light settings) to 22 s (18 k-points, spin-polarised, light settings) on 4 vCPUs (AMD EPYC), summing to 49 s.", "revPBE+D3 single point (26 atoms, 120 k-points): 7 s on 16 vCPUs (AMD EPYC).", "revPBE+D3 relaxation (26 atoms, 30 k-points, 9 steps): 31 s on 16 vCPUs (Intel Xeon).", "revPBE+D3 single point with band energies, 2 runs (26 atoms, 72 k-points): 12 s (bands at 118 k-points) and 14 s (bands at 53 k-points) on 16 vCPUs (AMD EPYC).", "s-dftd3, D3 dispersion energies at several volumes (26 atoms): 1 s on 4 vCPUs (AMD EPYC).", "Together these used 21 vCPU-minutes."]}}